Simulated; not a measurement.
{"series": "On α-AlF₃(01-12) at its sixfold site, one Al atom takes one CF₃COO after another", "what_changes": "their number", "about": "These values are gathered from the members' own records, and the series may have further members that aren't given here. A pair of members is compared in the methods that have both. The methods disagree on it if two put it in opposite orders, each by more than any stated margin, and it's otherwise too close to tell if one is within that margin. Signs are counted likewise. A percentage is null where the mean size is within the margin. Agreement between methods doesn't show that they're right.", "quantities": [{"quantity": "the energy to take up the last ligand from its acid, in eV", "methods_and_checks": ["A model of a step in thermal atomic layer etching. Materials and reagents are varied systematically, so this pair needn't be a known or workable etch. Each value is the energy of its equation's right side less the left, so a large positive one is a very unfavourable step. What isn't in square brackets is a gas. Each gas is the one written molecule, though some would condense or form dimers, as those of Al and Ga do strongly. Plane-wave PAW DFT, with no zero-point terms. Learned potentials proposed the structures, r²SCAN+rVV10 converged them, and any other method is a single point on those. RPBE has no dispersion term, so can put a state that dispersion binds, as it does a large adsorbed molecule, far too high. This sort missed our check against the temperatures at which chlorosilanes and TiCl₄ begin to etch fluoride powders, which tests only an order. Over 17 cases, the energy of an atom's whole removal from one flat face in r²SCAN+rVV10 put 28 of 38 like pairs (74%) in the measured order, where the mark was 75% and chance gives 50%. Those cases rest on seven slabs, and no other ligand or sort of surface was tested. With two or more ligands on the atom, one search alone can miss a far lower form. "], "members": [{"member": "1", "note": "[surface] + CF₃COOH → [Al with 1 CF₃COO] + HF.", "r²SCAN+rVV10": -1.06, "HSE06-D3(BJ)": -1.0, "rev-vdW-DF2": -0.91, "RPBE": -0.37, "ωB97M-V": -1.08}, {"member": "2", "note": "[Al with 1 CF₃COO] + CF₃COOH → [Al with 2 CF₃COO] + HF. By a learned potential, the surface with 2 CF₃COO on its Al atom and 2 F fewer is metastable by about 1.1 eV.", "r²SCAN+rVV10": -0.09, "HSE06-D3(BJ)": 0.11, "rev-vdW-DF2": 0.1, "RPBE": 0.96, "ωB97M-V": -0.1}, {"member": "3", "note": "[Al with 2 CF₃COO] + CF₃COOH → [Al with 3 CF₃COO] + HF. By a learned potential, the surface with 3 CF₃COO on its Al atom and 3 F fewer is metastable by about 2.0 eV.", "r²SCAN+rVV10": 0.81, "HSE06-D3(BJ)": 1.12, "rev-vdW-DF2": 0.97, "RPBE": 2.01, "ωB97M-V": 0.77}], "agreement": {"margin": 0.03, "all methods but RPBE": {"on_each_member's_sign": {"agree": 2, "disagree": 1}, "on_each_pair's_order": {"agree": 3, "disagree": 0}}, "all methods": {"on_each_member's_sign": {"agree": 2, "disagree": 1}, "on_each_pair's_order": {"agree": 3, "disagree": 0}}, "HSE06-D3(BJ) against r²SCAN+rVV10": {"on_each_member's_sign": {"agree": 2, "disagree": 1}, "on_each_pair's_order": {"agree": 3, "disagree": 0}, "mean_difference": 0.19, "mean_absolute_difference_as_percent_of_the_mean_size": 29.1, "mean_absolute_difference_in_changes_between_members_as_percent_of_their_mean_size": 13.4}, "rev-vdW-DF2 against r²SCAN+rVV10": {"on_each_member's_sign": {"agree": 2, "disagree": 1}, "on_each_pair's_order": {"agree": 3, "disagree": 0}, "mean_difference": 0.167, "mean_absolute_difference_as_percent_of_the_mean_size": 25.5, "mean_absolute_difference_in_changes_between_members_as_percent_of_their_mean_size": 2.1}, "ωB97M-V against r²SCAN+rVV10": {"on_each_member's_sign": {"agree": 3, "disagree": 0}, "on_each_pair's_order": {"agree": 3, "disagree": 0}, "mean_difference": -0.0233, "mean_absolute_difference_as_percent_of_the_mean_size": 3.6, "mean_absolute_difference_in_changes_between_members_as_percent_of_their_mean_size": 1.6}, "RPBE against r²SCAN+rVV10": {"on_each_member's_sign": {"agree": 2, "disagree": 1}, "on_each_pair's_order": {"agree": 3, "disagree": 0}, "mean_difference": 0.98, "mean_absolute_difference_as_percent_of_the_mean_size": 150.0, "mean_absolute_difference_in_changes_between_members_as_percent_of_their_mean_size": 27.3}}}, {"quantity": "the energy for the atom to leave with its ligands, in eV", "methods_and_checks": ["A model of a step in thermal atomic layer etching. Materials and reagents are varied systematically, so this pair needn't be a known or workable etch. Each value is the energy of its equation's right side less the left, so a large positive one is a very unfavourable step. What isn't in square brackets is a gas. Each gas is the one written molecule, though some would condense or form dimers, as those of Al and Ga do strongly. Plane-wave PAW DFT, with no zero-point terms. Learned potentials proposed the structures, r²SCAN+rVV10 converged them, and any other method is a single point on those. RPBE has no dispersion term, so can put a state that dispersion binds, as it does a large adsorbed molecule, far too high. This sort missed our check against the temperatures at which chlorosilanes and TiCl₄ begin to etch fluoride powders, which tests only an order. Over 17 cases, the energy of an atom's whole removal from one flat face in r²SCAN+rVV10 put 28 of 38 like pairs (74%) in the measured order, where the mark was 75% and chance gives 50%. Those cases rest on seven slabs, and no other ligand or sort of surface was tested. With two or more ligands on the atom, one search alone can miss a far lower form. "], "members": [{"member": "1", "note": "[Al with 1 CF₃COO] → [vacancy] + AlF₂(CF₃COO). In r²SCAN+rVV10 the vacancy can heal by 0.8 eV.", "r²SCAN+rVV10": 6.59, "HSE06-D3(BJ)": 6.07, "rev-vdW-DF2": 5.57, "RPBE": 3.61, "ωB97M-V": 6.39}, {"member": "2", "note": "[Al with 2 CF₃COO] → [vacancy] + AlF(CF₃COO)₂. By a learned potential, the surface with 2 CF₃COO on its Al atom and 2 F fewer is metastable by about 1.1 eV. In r²SCAN+rVV10 the vacancy can heal by 0.8 eV.", "r²SCAN+rVV10": 6.83, "HSE06-D3(BJ)": 6.11, "rev-vdW-DF2": 5.68, "RPBE": 2.95, "ωB97M-V": 6.64}, {"member": "3", "note": "[Al with 3 CF₃COO] → [vacancy] + Al(CF₃COO)₃. By a learned potential, the surface with 3 CF₃COO on its Al atom and 3 F fewer is metastable by about 2.0 eV. In r²SCAN+rVV10 the vacancy can heal by 0.8 eV.", "r²SCAN+rVV10": 6.03, "HSE06-D3(BJ)": 5.03, "rev-vdW-DF2": 4.77, "RPBE": 1.19, "ωB97M-V": 5.88}], "agreement": {"margin": 0.03, "all methods but RPBE": {"on_each_member's_sign": {"agree": 3, "disagree": 0}, "on_each_pair's_order": {"agree": 3, "disagree": 0}}, "all methods": {"on_each_member's_sign": {"agree": 3, "disagree": 0}, "on_each_pair's_order": {"agree": 2, "disagree": 1}}, "HSE06-D3(BJ) against r²SCAN+rVV10": {"on_each_member's_sign": {"agree": 3, "disagree": 0}, "on_each_pair's_order": {"agree": 3, "disagree": 0}, "mean_difference": -0.747, "mean_absolute_difference_as_percent_of_the_mean_size": 11.5, "mean_absolute_difference_in_changes_between_members_as_percent_of_their_mean_size": 60.0}, "rev-vdW-DF2 against r²SCAN+rVV10": {"on_each_member's_sign": {"agree": 3, "disagree": 0}, "on_each_pair's_order": {"agree": 3, "disagree": 0}, "mean_difference": -1.14, "mean_absolute_difference_as_percent_of_the_mean_size": 17.6, "mean_absolute_difference_in_changes_between_members_as_percent_of_their_mean_size": 30.0}, "ωB97M-V against r²SCAN+rVV10": {"on_each_member's_sign": {"agree": 3, "disagree": 0}, "on_each_pair's_order": {"agree": 3, "disagree": 0}, "mean_difference": -0.18, "mean_absolute_difference_as_percent_of_the_mean_size": 2.8, "mean_absolute_difference_in_changes_between_members_as_percent_of_their_mean_size": 6.2}, "RPBE against r²SCAN+rVV10": {"on_each_member's_sign": {"agree": 3, "disagree": 0}, "on_each_pair's_order": {"agree": 2, "disagree": 1}, "mean_difference": -3.9, "mean_absolute_difference_as_percent_of_the_mean_size": 60.2, "mean_absolute_difference_in_changes_between_members_as_percent_of_their_mean_size": 232.5}}}, {"quantity": "the energy of the whole removal from this site, in eV", "methods_and_checks": ["A model of a step in thermal atomic layer etching. Materials and reagents are varied systematically, so this pair needn't be a known or workable etch. Each value is the energy of its equation's right side less the left, so a large positive one is a very unfavourable step. What isn't in square brackets is a gas. Each gas is the one written molecule, though some would condense or form dimers, as those of Al and Ga do strongly. Plane-wave PAW DFT, with no zero-point terms. Learned potentials proposed the structures, r²SCAN+rVV10 converged them, and any other method is a single point on those. RPBE has no dispersion term, so can put a state that dispersion binds, as it does a large adsorbed molecule, far too high. This sort missed our check against the temperatures at which chlorosilanes and TiCl₄ begin to etch fluoride powders, which tests only an order. Over 17 cases, the energy of an atom's whole removal from one flat face in r²SCAN+rVV10 put 28 of 38 like pairs (74%) in the measured order, where the mark was 75% and chance gives 50%. Those cases rest on seven slabs, and no other ligand or sort of surface was tested. With two or more ligands on the atom, one search alone can miss a far lower form. "], "members": [{"member": "1", "note": "[surface] + CF₃COOH → [vacancy] + AlF₂(CF₃COO) + HF. In r²SCAN+rVV10 the vacancy can heal by 0.8 eV.", "r²SCAN+rVV10": 5.52, "HSE06-D3(BJ)": 5.07, "rev-vdW-DF2": 4.66, "RPBE": 3.24, "ωB97M-V": 5.31}, {"member": "2", "note": "[surface] + 2 CF₃COOH → [vacancy] + AlF(CF₃COO)₂ + 2 HF. In r²SCAN+rVV10 the vacancy can heal by 0.8 eV.", "r²SCAN+rVV10": 5.67, "HSE06-D3(BJ)": 5.23, "rev-vdW-DF2": 4.86, "RPBE": 3.54, "ωB97M-V": 5.47}, {"member": "3", "note": "[surface] + 3 CF₃COOH → [vacancy] + Al(CF₃COO)₃ + 3 HF. In r²SCAN+rVV10 the vacancy can heal by 0.8 eV.", "r²SCAN+rVV10": 5.68, "HSE06-D3(BJ)": 5.26, "rev-vdW-DF2": 4.93, "RPBE": 3.79, "ωB97M-V": 5.48}], "agreement": {"margin": 0.03, "all methods but RPBE": {"on_each_member's_sign": {"agree": 3, "disagree": 0}, "on_each_pair's_order": {"agree": 2, "disagree": 0, "too_close_to_tell": 1}}, "all methods": {"on_each_member's_sign": {"agree": 3, "disagree": 0}, "on_each_pair's_order": {"agree": 2, "disagree": 0, "too_close_to_tell": 1}}, "HSE06-D3(BJ) against r²SCAN+rVV10": {"on_each_member's_sign": {"agree": 3, "disagree": 0}, "on_each_pair's_order": {"agree": 2, "disagree": 0, "too_close_to_tell": 1}, "mean_difference": -0.437, "mean_absolute_difference_as_percent_of_the_mean_size": 7.8, "mean_absolute_difference_in_changes_between_members_as_percent_of_their_mean_size": 18.7}, "rev-vdW-DF2 against r²SCAN+rVV10": {"on_each_member's_sign": {"agree": 3, "disagree": 0}, "on_each_pair's_order": {"agree": 2, "disagree": 0, "too_close_to_tell": 1}, "mean_difference": -0.807, "mean_absolute_difference_as_percent_of_the_mean_size": 14.3, "mean_absolute_difference_in_changes_between_members_as_percent_of_their_mean_size": 68.7}, "ωB97M-V against r²SCAN+rVV10": {"on_each_member's_sign": {"agree": 3, "disagree": 0}, "on_each_pair's_order": {"agree": 2, "disagree": 0, "too_close_to_tell": 1}, "mean_difference": -0.203, "mean_absolute_difference_as_percent_of_the_mean_size": 3.6, "mean_absolute_difference_in_changes_between_members_as_percent_of_their_mean_size": 6.3}, "RPBE against r²SCAN+rVV10": {"on_each_member's_sign": {"agree": 3, "disagree": 0}, "on_each_pair's_order": {"agree": 2, "disagree": 0, "too_close_to_tell": 1}, "mean_difference": -2.1, "mean_absolute_difference_as_percent_of_the_mean_size": 37.3, "mean_absolute_difference_in_changes_between_members_as_percent_of_their_mean_size": 243.7}}}, {"quantity": "the energy of the whole removal from the bulk crystal, in eV", "methods_and_checks": ["A model of a step in thermal atomic layer etching. Materials and reagents are varied systematically, so this pair needn't be a known or workable etch. Each value is the energy of its equation's right side less the left, so a large positive one is a very unfavourable step. What isn't in square brackets is a gas. Each gas is the one written molecule, though some would condense or form dimers, as those of Al and Ga do strongly. Plane-wave PAW DFT, with no zero-point terms. Learned potentials proposed the structures, r²SCAN+rVV10 converged them, and any other method is a single point on those. RPBE has no dispersion term, so can put a state that dispersion binds, as it does a large adsorbed molecule, far too high. This sort missed our check against the temperatures at which chlorosilanes and TiCl₄ begin to etch fluoride powders, which tests only an order. Over 17 cases, the energy of an atom's whole removal from one flat face in r²SCAN+rVV10 put 28 of 38 like pairs (74%) in the measured order, where the mark was 75% and chance gives 50%. Those cases rest on seven slabs, and no other ligand or sort of surface was tested. With two or more ligands on the atom, one search alone can miss a far lower form. "], "members": [{"member": "1", "note": "[Al's share of the crystal] + CF₃COOH → AlF₂(CF₃COO) + HF.", "r²SCAN+rVV10": 3.19, "HSE06-D3(BJ)": 2.91, "rev-vdW-DF2": 2.68, "RPBE": 1.74, "ωB97M-V": 3.05}, {"member": "2", "note": "[Al's share of the crystal] + 2 CF₃COOH → AlF(CF₃COO)₂ + 2 HF.", "r²SCAN+rVV10": 3.34, "HSE06-D3(BJ)": 3.06, "rev-vdW-DF2": 2.88, "RPBE": 2.04, "ωB97M-V": 3.2}, {"member": "3", "note": "[Al's share of the crystal] + 3 CF₃COOH → Al(CF₃COO)₃ + 3 HF.", "r²SCAN+rVV10": 3.35, "HSE06-D3(BJ)": 3.1, "rev-vdW-DF2": 2.95, "RPBE": 2.29, "ωB97M-V": 3.21}], "agreement": {"margin": 0.03, "all methods but RPBE": {"on_each_member's_sign": {"agree": 3, "disagree": 0}, "on_each_pair's_order": {"agree": 2, "disagree": 0, "too_close_to_tell": 1}}, "all methods": {"on_each_member's_sign": {"agree": 3, "disagree": 0}, "on_each_pair's_order": {"agree": 2, "disagree": 0, "too_close_to_tell": 1}}, "HSE06-D3(BJ) against r²SCAN+rVV10": {"on_each_member's_sign": {"agree": 3, "disagree": 0}, "on_each_pair's_order": {"agree": 2, "disagree": 0, "too_close_to_tell": 1}, "mean_difference": -0.27, "mean_absolute_difference_as_percent_of_the_mean_size": 8.2, "mean_absolute_difference_in_changes_between_members_as_percent_of_their_mean_size": 18.7}, "rev-vdW-DF2 against r²SCAN+rVV10": {"on_each_member's_sign": {"agree": 3, "disagree": 0}, "on_each_pair's_order": {"agree": 2, "disagree": 0, "too_close_to_tell": 1}, "mean_difference": -0.457, "mean_absolute_difference_as_percent_of_the_mean_size": 13.9, "mean_absolute_difference_in_changes_between_members_as_percent_of_their_mean_size": 68.7}, "ωB97M-V against r²SCAN+rVV10": {"on_each_member's_sign": {"agree": 3, "disagree": 0}, "on_each_pair's_order": {"agree": 2, "disagree": 0, "too_close_to_tell": 1}, "mean_difference": -0.14, "mean_absolute_difference_as_percent_of_the_mean_size": 4.3, "mean_absolute_difference_in_changes_between_members_as_percent_of_their_mean_size": 0.0}, "RPBE against r²SCAN+rVV10": {"on_each_member's_sign": {"agree": 3, "disagree": 0}, "on_each_pair's_order": {"agree": 2, "disagree": 0, "too_close_to_tell": 1}, "mean_difference": -1.27, "mean_absolute_difference_as_percent_of_the_mean_size": 38.6, "mean_absolute_difference_in_changes_between_members_as_percent_of_their_mean_size": 243.7}}}]}